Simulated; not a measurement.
{"formula": "Co3RuIr3", "space_group": "P6_3/m", "property": "altermagnetism and spin splitting", "method": {"name": "r²SCAN", "program": "dft", "known_error": "Its classing of a given order agreed with a second analysis for all 137 antiferromagnets in our tests, so it is as sure as the calculated order and structure."}, "notes": ["The values leave out spin–orbit coupling.", "The remaining notes are on the crystal's structure and ground state.", "r²SCAN puts the magnetic metals Cr, Fe and Co too low in energy beside many of their compounds, so one that has been made can seem unstable, most of all where that element is among its competing phases.", "The magnetic orders were compared without spin–orbit coupling, which is strong on Ru, and can change which is lowest.", "r²SCAN can give a metal moments that are too large, or that the real one lacks, and can choose the wrong order."], "caution": "The crystal's structure or ground state is in some doubt; see the notes after the results.", "structure": {"cell": {"a": 6.995, "c": 4.265}, "sites": [["Co", "6h", 0.4791, 0.1016, 0.25], ["Ru", "2c", "1/3", "2/3", 0.25], ["Ir", "6h", 0.0489, 0.7995, 0.25]], "relaxed_in": "r²SCAN", "starting_structure": "a calculated one from the Alexandria database"}, "values": {"is_altermagnet": false, "largest_spin_moment_within_a_sphere_μB": 2.0}, "ground_state": {"method": "r²SCAN", "program": "dft", "energy_above_hull_meV_per_atom": 107, "magnetic_order": "antiferromagnetic"}, "notes_on_the_results": {"notes": ["In the calculated order, spins are parallel out to 2.58 Å, and opposed in 1/3 of the Co–Co pairs at 2.66 Å and in 1/3 at 3.73 Å. The real crystal's pattern can be another.", "It isn't an altermagnet, since a translation takes one spin's atoms to the other's, which makes the two spins' bands the same at every k-point. None of the orders that were searched is one.", "The remaining notes are on the crystal's structure and ground state.", "In its magnetic order, a distortion shifts atoms by up to 0.02 Å, which is averaged out in the structure that is given."]}}